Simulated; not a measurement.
{"formula": "AgHg2BS4", "space_group": "Pmn2_1", "property": "infrared spectrum", "method": {"name": "r²SCAN, from the harmonic vibrations at Γ and the Born charges", "program": "dft", "known_error": "In our tests of r²SCAN on 200 measured infrared and Raman lines of 41 crystals, half of the frequencies were within 1.6% and nine in ten within 7%, soft ones worst, but no intensity was compared with a measurement."}, "notes": ["By symmetry, the optical modes are 10A2, seen in Raman spectra alone; and 13A1 + 9B1 + 13B2, seen in both Raman and infrared spectra.", "Only a few kinds of bond are examined in naming a mode's motion, so it may also stretch others.", "The lines are at their harmonic, transverse frequencies. Stability away from Γ wasn't calculated. Intensities are areas, averaged over directions and for a mole of the formula as it's written. A relative one has the largest as 100, and is null where symmetry forbids the line. Brackets give the direction of the field that is absorbed. Only the main shares of the kinetic energy are given.", "The values leave out spin–orbit coupling.", "The remaining notes are on the crystal's structure and ground state.", "r²SCAN puts Cu's and Ag's filled d levels too high, so such a compound's gap is typically 0.6 to 1.1 eV too narrow, and can close."], "caution": "Some of these results are doubtful; see the notes after them.", "values": {"infrared_active_lines": 35, "strongest_line_cm-1": 596, "its_intensity_km_per_mol": 516, "total_intensity_km_per_mol": 2968, "highest_polar_longitudinal_frequency_cm-1": 632, "lines": [{"frequency_cm-1": 19, "symmetry": "A2", "relative_intensity": null, "raman_active": true, "kinetic_energy": "Hg 87%"}, {"frequency_cm-1": 24, "symmetry": "B1 (∥ a)", "relative_intensity": 2, "raman_active": true, "kinetic_energy": "Ag 50%, Hg 38%"}, {"frequency_cm-1": 28, "symmetry": "A2", "relative_intensity": null, "raman_active": true, "kinetic_energy": "Hg 75%, Ag 18%"}, {"frequency_cm-1": 30, "symmetry": "A1 (∥ c)", "relative_intensity": 1, "raman_active": true, "kinetic_energy": "Hg 79%, Ag 16%"}, {"frequency_cm-1": 38, "symmetry": "A2", "relative_intensity": null, "raman_active": true, "kinetic_energy": "Hg 59%, Ag 32%"}, {"frequency_cm-1": 40, "symmetry": "B1 (∥ a)", "relative_intensity": 0, "raman_active": true, "kinetic_energy": "Hg 93%"}, {"frequency_cm-1": 40, "symmetry": "B2 (∥ b)", "relative_intensity": 0, "raman_active": true, "kinetic_energy": "Ag 50%, Hg 43%"}, {"frequency_cm-1": 46, "symmetry": "A1 (∥ c)", "relative_intensity": 0, "raman_active": true, "kinetic_energy": "Ag 55%, Hg 36%"}, {"frequency_cm-1": 56, "symmetry": "B1 (∥ a)", "relative_intensity": 5, "raman_active": true, "kinetic_energy": "Hg 88%"}, {"frequency_cm-1": 58, "symmetry": "B2 (∥ b)", "relative_intensity": 0, "raman_active": true, "kinetic_energy": "Hg 83%"}, {"frequency_cm-1": 59, "symmetry": "A1 (∥ c)", "relative_intensity": 2, "raman_active": true, "kinetic_energy": "Hg 53%, Ag 42%"}, {"frequency_cm-1": 61, "symmetry": "A2", "relative_intensity": null, "raman_active": true, "kinetic_energy": "Hg 67%, Ag 27%"}, {"frequency_cm-1": 67, "symmetry": "B2 (∥ b)", "relative_intensity": 0, "raman_active": true, "kinetic_energy": "Ag 75%, Hg 16%"}, {"frequency_cm-1": 76, "symmetry": "A1 (∥ c)", "relative_intensity": 0, "raman_active": true, "kinetic_energy": "Ag 53%, Hg 43%"}, {"frequency_cm-1": 83, "symmetry": "B2 (∥ b)", "relative_intensity": 2, "raman_active": true, "kinetic_energy": "Hg 68%, Ag 30%"}, {"frequency_cm-1": 124, "symmetry": "B1 (∥ a)", "relative_intensity": 57, "raman_active": true, "kinetic_energy": "S 61%, Ag 24%", "motion": "shifts BS₄ groups"}, {"frequency_cm-1": 136, "symmetry": "B2 (∥ b)", "relative_intensity": 58, "raman_active": true, "kinetic_energy": "S 72%", "motion": "shifts BS₄ groups"}, {"frequency_cm-1": 161, "symmetry": "A1 (∥ c)", "relative_intensity": 68, "raman_active": true, "kinetic_energy": "S 71%", "motion": "shifts BS₄ groups"}, {"frequency_cm-1": 168, "symmetry": "A2", "relative_intensity": null, "raman_active": true, "kinetic_energy": "S 79%", "motion": "shifts BS₄ groups"}, {"frequency_cm-1": 190, "symmetry": "A1 (∥ c)", "relative_intensity": 3, "raman_active": true, "kinetic_energy": "S 90%", "motion": "turns BS₄ groups"}, {"frequency_cm-1": 202, "symmetry": "A1 (∥ c)", "relative_intensity": 4, "raman_active": true, "kinetic_energy": "S 82%", "motion": "shifts BS₄ groups"}, {"frequency_cm-1": 214, "symmetry": "A2", "relative_intensity": null, "raman_active": true, "kinetic_energy": "S 95%", "motion": "turns BS₄ groups"}, {"frequency_cm-1": 216, "symmetry": "B2 (∥ b)", "relative_intensity": 8, "raman_active": true, "kinetic_energy": "S 90%", "motion": "stretches Hg–S"}, {"frequency_cm-1": 220, "symmetry": "B1 (∥ a)", "relative_intensity": 8, "raman_active": true, "kinetic_energy": "S 93%", "motion": "turns BS₄ groups"}, {"frequency_cm-1": 222, "symmetry": "B2 (∥ b)", "relative_intensity": 3, "raman_active": true, "kinetic_energy": "S 83%", "motion": "stretches Ag–S and Hg–S"}, {"frequency_cm-1": 230, "symmetry": "A2", "relative_intensity": null, "raman_active": true, "kinetic_energy": "S 95%", "motion": "turns BS₄ groups"}, {"frequency_cm-1": 263, "symmetry": "B1 (∥ a)", "relative_intensity": 0, "raman_active": true, "kinetic_energy": "S 100%", "motion": "turns BS₄ groups"}, {"frequency_cm-1": 266, "symmetry": "A1 (∥ c)", "relative_intensity": 0, "raman_active": true, "kinetic_energy": "S 98%", "motion": "bends BS₄ groups"}, {"frequency_cm-1": 268, "symmetry": "B2 (∥ b)", "relative_intensity": 2, "raman_active": true, "kinetic_energy": "S 95%", "motion": "bends BS₄ groups"}, {"frequency_cm-1": 305, "symmetry": "B2 (∥ b)", "relative_intensity": 0, "raman_active": true, "kinetic_energy": "S 94%", "motion": "bends BS₄ groups"}, {"frequency_cm-1": 306, "symmetry": "A1 (∥ c)", "relative_intensity": 4, "raman_active": true, "kinetic_energy": "S 94%", "motion": "bends BS₄ groups"}, {"frequency_cm-1": 306, "symmetry": "A2", "relative_intensity": null, "raman_active": true, "kinetic_energy": "S 97%", "motion": "bends BS₄ groups"}, {"frequency_cm-1": 309, "symmetry": "B1 (∥ a)", "relative_intensity": 2, "raman_active": true, "kinetic_energy": "S 96%", "motion": "bends BS₄ groups"}, {"frequency_cm-1": 329, "symmetry": "B1 (∥ a)", "relative_intensity": 0, "raman_active": true, "kinetic_energy": "S 95%", "motion": "bends BS₄ groups"}, {"frequency_cm-1": 329, "symmetry": "A2", "relative_intensity": null, "raman_active": true, "kinetic_energy": "S 96%", "motion": "bends BS₄ groups"}, {"frequency_cm-1": 335, "symmetry": "B2 (∥ b)", "relative_intensity": 0, "raman_active": true, "kinetic_energy": "S 98%", "motion": "bends BS₄ groups"}, {"frequency_cm-1": 346, "symmetry": "A1 (∥ c)", "relative_intensity": 2, "raman_active": true, "kinetic_energy": "S 95%", "motion": "bends BS₄ groups"}, {"frequency_cm-1": 396, "symmetry": "A1 (∥ c)", "relative_intensity": 1, "raman_active": true, "kinetic_energy": "S 100%", "motion": "stretches B–S symmetrically"}, {"frequency_cm-1": 398, "symmetry": "B2 (∥ b)", "relative_intensity": 0, "raman_active": true, "kinetic_energy": "S 99%", "motion": "stretches B–S symmetrically"}, {"frequency_cm-1": 579, "symmetry": "A1 (∥ c)", "relative_intensity": 83, "raman_active": true, "kinetic_energy": "B 87%", "motion": "stretches B–S antisymmetrically"}, {"frequency_cm-1": 592, "symmetry": "B2 (∥ b)", "relative_intensity": 60, "raman_active": true, "kinetic_energy": "B 87%", "motion": "stretches B–S antisymmetrically"}, {"frequency_cm-1": 593, "symmetry": "A1 (∥ c)", "relative_intensity": 57, "raman_active": true, "kinetic_energy": "B 87%", "motion": "stretches B–S antisymmetrically"}, {"frequency_cm-1": 596, "symmetry": "B1 (∥ a)", "relative_intensity": 100, "raman_active": true, "kinetic_energy": "B 87%", "motion": "stretches B–S antisymmetrically"}, {"frequency_cm-1": 607, "symmetry": "A2", "relative_intensity": null, "raman_active": true, "kinetic_energy": "B 85%", "motion": "stretches B–S antisymmetrically"}, {"frequency_cm-1": 623, "symmetry": "B2 (∥ b)", "relative_intensity": 40, "raman_active": true, "kinetic_energy": "B 88%", "motion": "stretches B–S antisymmetrically"}]}, "structure": {"cell": {"a": 7.796, "b": 6.621, "c": 6.456}, "sites": [["Ag", "2a", 0, 0.148, 0], ["Hg", "4b", 0.2432, 0.2992, 0.4694], ["B", "2a", 0, 0.8108, 0.4944], ["S", "2a", 0, 0.0816, 0.6084], ["S", "2a", 0, 0.8099, 0.1947], ["S", "4b", 0.2088, 0.6784, 0.5848]], "relaxed_in": "r²SCAN", "starting_structure": "a calculated one from the Alexandria database"}, "ground_state": {"method": "r²SCAN", "program": "dft", "energy_above_hull_meV_per_atom": 29, "magnetic_order": "none"}, "notes_on_the_results": {"notes": ["The second strongest line, at 579 cm⁻¹, is 83% as strong as the strongest, so a small error could make them change places.", "The Born charges, as means over directions and each element's atoms, are 1.10 for Ag, 2.72 for Hg, 1.82 for B and −2.09 for S. A line's dipole needn't follow from the mean Born charges, since their principal values run from −3.52 to −1.14 for S.", "The lowest vibration at Γ, at 19 cm⁻¹, is too near zero to tell whether the crystal would distort."]}, "run_times": {"this_property": ["r²SCAN DFPT Γ-point phonons, permittivity and Born charges with their ground state (16 atoms, 72 k-points, 294-point k-mesh for the density and further k-points of its own for the field's response): 2.9 min on 16 vCPUs (AMD EPYC).", "r²SCAN DFPT Γ-point phonons with their ground state (16 atoms, 256 k-points): 3.3 min on 16 vCPUs (AMD EPYC).", "Together these used 99 vCPU-minutes."]}}